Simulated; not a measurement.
{"formula": "K3Li2Ba3Al4O2(BO3)6F", "space_group": "P-62c", "property": "refractive index and optical absorption", "method": {"name": "r²SCAN by independent particles, moved to HSE06's gap, without excitons, local fields, phonons or spin–orbit coupling", "program": "dft", "known_error": "In our tests on 54 crystals with direct gaps over 1.2 eV, it missed the refractive index measured below the gap by 3% on average, while Abbe numbers were about a quarter too high, and absorption near the edge was often only half the measured."}, "notes": ["The remaining notes are on the crystal's structure and ground state.", "The gap in r²SCAN is typically 20 to 30% too narrow, by our tests."], "structure": {"cell": {"a": 8.756, "c": 16.467}, "sites": [["K", "6g", 0.2943, 0, 0], ["Li", "4e", 0, 0, 0.1109], ["Ba", "6h", 0.0115, 0.3155, 0.25], ["Al", "4f", "1/3", "2/3", 0.1036], ["Al", "4f", "1/3", "2/3", 0.6044], ["B", "12i", 0.0058, 0.6566, 0.641], ["O", "4f", "1/3", "2/3", 0.5002], ["O", "12i", 0.0646, 0.8302, 0.6441], ["O", "12i", 0.1169, 0.585, 0.6409], ["O", "12i", 0.1746, 0.7114, 0.1432], ["F", "2a", 0, 0, 0]], "relaxed_in": "r²SCAN", "starting_structure": "a calculated one from the Materials Project"}, "values": {"refractive_index_at_long_wavelengths": 1.57, "electronic_permittivity": 2.48, "refractive_index_at_589_nm": 1.59, "refractive_index_at_589_nm_by_polarisation": {"across c": 1.6, "along c": 1.56}, "birefringence_at_long_wavelengths": 0.035, "birefringence_at_589_nm": 0.036, "abbe_number": 67, "onset_of_direct_absorption_at_1_per_μm_eV": 6.84, "onset_above_band_gap_eV": 0.95, "onset_of_direct_absorption_at_10_per_μm_eV": 7.92, "direct_absorption_at_589_nm_per_μm": 0, "efficiency_of_an_ideal_solar_cell_0.5_μm_thick_by_direct_absorption_percent": 0.0}, "ground_state": {"method": "r²SCAN", "program": "dft", "energy_above_hull_meV_per_atom": 4, "magnetic_order": "none"}, "notes_on_the_results": {"notes": ["Every transition is moved up by 1.15 eV, which makes the least direct gap 5.97 eV, as in HSE06. The band gap in HSE06 is 5.88 eV, and without phonons nothing is absorbed between the two. The calculated cell is nearly 3 copies of a smaller one, whose bands it folds together, so the least direct gap here may be an indirect gap of that smaller cell.", "The transition across r²SCAN's least direct gap, at Γ in this cell's folded zone, is weak: its Kane energy 2|p|²/m is 0.24 eV, as a mean over polarisations (0.37 across c and 0.00 along c). That is summed over the 4 transitions within about 0.03 eV of the lowest. The first transition at that point whose mean Kane energy is 1 eV or more lies 1.20 eV higher.", "Direct absorption that is under 1 per μm, but can still matter in a thick piece, begins at the least direct gap of 5.97 eV.", "Some polarisation reaches 1 per μm at 6.76 eV, and at 7.03 eV all of them do, a spread of 0.27 eV. By axis, it is first reached at 6.76 eV across c and 7.03 eV along c.", "Up to 13 eV, the mean ε₂, smoothed by 0.1 eV, has a peak of 3.2 at 11.0 eV.", "The onsets share the error of HSE06's gap. In our tests on crystals other than halides to which it gave 4 to 6 eV, HSE06 missed 14 measured band gaps by 0.4 eV on average, nearly always too narrow, and 28 edges of absorption by as much, either way."]}, "run_times": {"this_property": ["HSE06 single point with band energies (78 atoms, 2×2×2 k-mesh, bands at 2 k-points): 82 s on 32 vCPUs (Intel Xeon).", "r²SCAN single point with independent-particle optics (78 atoms, 32 k-points, 482 bands, k·p interpolation between the k-points): 84 s on 16 vCPUs (AMD EPYC).", "r²SCAN single point with independent-particle optics (78 atoms, 32 k-points, 1 k-point for the optics, 176 empty bands): 1.8 min on 16 vCPUs (Intel Xeon).", "Together these used 94 vCPU-minutes."]}}